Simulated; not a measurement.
{"formula": "Mn2Cr(PO4)3", "space_group": "C2/c", "property": "effective masses", "method": {"name": "r²SCAN+U without spin–orbit coupling or phonons, as the bare bands' conductivity masses, averaged over each edge's carriers at 300 K", "program": "The DFT code and BoltzTraP2 26.3.1", "known_error": "We have no test on magnets, whose masses depend strongly on the functional and the U."}, "notes": ["A carrier's mass is the harmonic mean over directions.", "The distance to the next band is the least at one k-point, among the states within 0.1 eV of the edge.", "A density-of-states mass is that of one band with both spins which would hold as many carriers.", "The moments are held in their order, which a real crystal may have lost at 300 K. Another order, even of nearly the same energy, can halve or double a heavy mass.", "These masses can depend strongly on the U, and with the same U two codes differed by a quarter in one of our tests. Real carriers in such a crystal may hop as small polarons, which are left out.", "Coordinates of k are in the reciprocal axes of the conventional cell.", "The remaining notes are on the crystal's structure and ground state.", "In our tests on oxides, the gap in r²SCAN with a U missed measured ones by 0.5 eV on average, and was about as often too wide as too narrow.", "r²SCAN+U can choose the wrong magnetic order, or give one to a crystal that really has none.", "With a U, an order of the d orbitals can distort a crystal far more than it really does."], "caution": "Some of these results are doubtful; see the notes after them.", "structure": {"cell": {"a": 14.068, "b": 8.47, "c": 8.464, "beta": 123.42}, "sites": [["Mn", "8f", 0.1041, 0.2457, 0.1411], ["Cr", "4c", 0.25, 0.25, 0], ["P", "4e", 0, 0.539, 0.25], ["P", "8f", 0.1507, 0.1011, 0.5546], ["O", "8f", 0.0373, 0.144, 0.5229], ["O", "8f", 0.0482, 0.4364, 0.1635], ["O", "8f", 0.0989, 0.3524, 0.8939], ["O", "8f", 0.1658, 0.1522, 0.4012], ["O", "8f", 0.1718, 0.0837, 0.0685], ["O", "8f", 0.2389, 0.1669, 0.7584]], "relaxed_in": "r²SCAN+U (U = 1.7 eV on Mn and 1 eV on Cr)", "starting_structure": "a calculated one from the Alexandria database"}, "values": {"electron_mass_mₑ": 1.5, "electron_masses_by_direction_mₑ": {"normal to the bc plane": 0.85, "along b": 2.3, "along c": 2.8}, "electron_density_of_states_mass_mₑ": 1.1, "effective_density_of_conduction_states_at_300_K_per_cm3": 2.9e+19, "conduction_bottom_at": "zone-boundary point k = (1, 0, 0)", "distance_to_the_next_conduction_band_of_its_spin_eV": 0.47, "distance_to_the_conduction_bottom_of_the_other_spin_eV": 0.1, "hole_mass_mₑ": 3.0, "hole_masses_by_direction_mₑ": {"at 3° from the normal to the bc plane": 2.0, "at 3° from c": 3.7, "along b": 4.2}, "hole_density_of_states_mass_mₑ": 2.5, "effective_density_of_valence_states_at_300_K_per_cm3": 1e+20, "valence_top_at": "zone-boundary point k = (1, 0, 0)", "distance_to_the_next_valence_band_of_its_spin_eV": 0.29, "distance_to_the_valence_top_of_the_other_spin_eV": 0.03}, "ground_state": {"method": "r²SCAN+U", "program": "dft", "energy_above_hull_meV_per_atom": 87, "magnetic_order": "ferrimagnetic", "kind_of_order_is_decided_in_this_method": false}, "notes_on_the_results": {"notes": ["The gap of these bands, 0.96 eV, is well under HSE06's, 2.55, but HSE06 can overstate the gaps of such compounds, so either may be the nearer.", "The remaining notes are on the crystal's structure and ground state.", "The crystal's relaxation began in space group R-3c with 36 atoms in the primitive cell, and didn't keep that symmetry.", "The magnetic order is undecided, since the lowest states are too close to rank with confidence.", "The gap depends on the order: in r²SCAN+U and on the same k-points, another state, with opposed spins and no net moment, has a gap that is 0.39 eV wider."]}, "run_times": {"this_property": ["r²SCAN+U single point with band energies, 5 runs (36 atoms, 120 k-points, spin-polarised): from 2.0 min (bands at 63 k-points) to 6.1 min (bands at 320 k-points) on 16 vCPUs (AMD EPYC), summing to 22 min.", "BoltzTraP2, band interpolation and Boltzmann transport (36 atoms, 8 bands, 577 irreducible k-points): 8 s on 4 vCPUs (Intel Xeon).", "Together these used 6.0 vCPU-hours."]}}